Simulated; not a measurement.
{"formula": "Li2RhO3", "space_group": "Fddd", "property": "band gap", "method": {"name": "HSE06, without phonons or spin–orbit coupling", "program": "dft", "known_error": "In our one test on a magnet of a 4d or 5d metal HSE06's gap was about 2 eV wider than the measured one, and in 44 magnetic insulators of 3d metals it missed by 0.7 eV on average."}, "notes": ["The least direct gap is taken within one spin.", "HSE06's band edges were sought on its k-mesh, at points where the ground state's bands lie at or near their edges, and where its own levels pointed to a narrower gap. So a place that symmetry doesn't fix is usually taken from those bands, and is only rough.", "An atomic sphere holds only a third to three quarters of a 4d or 5d ion's spin.", "Coordinates of k are in the reciprocal axes of the conventional cell.", "The remaining notes are on the crystal's structure and ground state.", "Without a U, r²SCAN can turn an insulating oxide or halide with moments into a metal.", "r²SCAN can give a metal moments that are too large, or that the real one lacks, and can choose the wrong order."], "caution": "Some of these results are doubtful; see the notes after them.", "structure": {"origin_choice": 2, "cell": {"a": 5.855, "b": 8.242, "c": 17.581}, "sites": [["Li", "16g", 0.125, 0.125, 0.0454], ["Li", "16g", 0.125, 0.125, 0.3727], ["Rh", "16g", 0.125, 0.125, 0.5408], ["O", "16e", 0.3929, 0.125, 0.125], ["O", "32h", 0.1202, 0.3674, 0.7116]], "relaxed_in": "r²SCAN", "starting_structure": "a calculated one from the Alexandria database"}, "values": {"band_gap_eV": 1.23, "gap_type": "indirect, but nearly direct", "valence_top_at": "near k = (0.53, 0, 0)", "conduction_bottom_at": "near k = (0.67, 0, 0)", "least_direct_gap_eV": 1.25, "least_direct_gap_at": "near k = (0.59, 0.08, 0)", "sizes_of_the_largest_moments_within_atomic_spheres_μB": {"Rh": 0.6, "O": 0.13}}, "ground_state": {"method": "r²SCAN", "program": "dft", "energy_above_hull_meV_per_atom": 0, "band_gap_eV": 0.0, "magnetic_order": "ferromagnetic", "kind_of_order_is_decided_in_this_method": false}, "notes_on_the_results": {"notes": ["At their nearest, the two edges' k-points lie 0.15 Å⁻¹ apart.", "Both edges belong to the minority spin.", "HSE06's state is the lower of two that were found with the d or f orbitals filled differently, by 3 meV per atom.", "HSE06 can hold up moments and open a false gap in a compound of a 4d or 5d metal that is really a metal, as many ruthenates and molybdates are.", "The structure was relaxed as a metal's, since r²SCAN leaves it no gap.", "The remaining notes are on the crystal's structure and ground state.", "The magnetic order is undecided, since the lowest states are too close to rank with confidence.", "The ground state leaves out spin–orbit coupling, which is strong on Rh, and can change or remove the moments, and with them the order and any gap."]}, "run_times": {"this_property": ["HSE06 single point with band energies, 3 runs (24 atoms, 96 k-points, spin-polarised): from 4.3 min (bands at 11 k-points) to 4.9 min (bands at 16 k-points) on 16 vCPUs (Intel Xeon), summing to 14 min.", "PBEsol+U single point (24 atoms, 15 k-points, spin-polarised): 17 s on 4 vCPUs (Intel Xeon).", "PBEsol+U search for the lowest filling of the orbitals (24 atoms, 15 k-points, spin-polarised, light settings): 5.5 min on 4 vCPUs (Intel Xeon).", "PBEsol+U single point, 3 runs (24 atoms, 15 k-points, spin-polarised): 15 s each on 4 vCPUs (Intel Xeon), summing to 45 s.", "Together these used 4.1 vCPU-hours."]}}